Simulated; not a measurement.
{"formula": "YRu2Zn20", "space_group": "Fd-3m", "property": "surface energy and work function", "of": {"face": "(1 1 0)", "terminations": ["5 Zn, with 2 Zn at 0.98 Å beneath it as cut", "YRuZn5, with 5 Zn at 1.34 Å beneath it as cut"]}, "method": {"name": "r²SCAN on a slab", "program": "dft", "known_error": "In our r²SCAN tests, work functions were 0.2 eV too low on average and up to 0.7 (37 faces of 16 crystals), and five elements' mean surface energies within 21% of measurement; compounds' are untested."}, "notes": ["The surface stress is rough: in our test on one face of a metal, it went from 0.8 to 1.9 N/m with the mesh and the thickness.", "The slab's two sides differ, so its energy and stress are their means, and any pair of numbers is in the order of the terminations.", "The slab is bare and stoichiometric. A learned potential (PET-OMat) chose its cut and starting positions, from which r²SCAN relaxed it, with its middle held. A reconstruction may have been missed, and no other thickness was tried."], "values": {"mean_surface_energy_J_per_m2": 1.38, "work_function_eV": [4.24, 3.65], "mean_tensile_surface_stress_averaged_over_directions_N_per_m": 0.9, "outer_atoms_move_out_from_slab_middle_A": [{"Zn": {"least": -0.33, "greatest": -0.03}}, {"Y": -0.12, "Ru": -0.17, "Zn": {"least": -0.61, "greatest": 0.03}}]}, "structure": {"origin_choice": 2, "cell": {"a": 14.063}, "sites": [["Y", "8a", 0.125, 0.125, 0.125], ["Ru", "16d", 0.5, 0.5, 0.5], ["Zn", "16c", 0, 0, 0], ["Zn", "48f", 0.4882, 0.125, 0.125], ["Zn", "96g", 0.0592, 0.0592, 0.3253]], "relaxed_in": "r²SCAN", "starting_structure": "a calculated one from the Materials Project", "slab": {"atoms": 138, "thickness_A": 14.9, "surface_cell": {"a": 9.94, "b": 14.06, "gamma": 90.0}}}, "ground_state": {"method": "r²SCAN", "program": "dft", "energy_above_hull_meV_per_atom": 8, "magnetic_order": "none"}, "notes_on_the_results": {"notes": ["The cut breaks 40.0 Zn–Zn (2.62 to 3.00 Å), 8.6 Y–Zn (3.04 to 3.11 Å) and 7.2 Ru–Zn (2.49 to 2.72 Å) bonds per nm², for the two new faces together.", "Another cut of this face gives 1.4 J/m², as the mean of its two sides.", "Another cut of this face gives 1.52 J/m²."]}, "run_times": {"this_property": ["The learned potential PET-OMat, first guess at the structure, which DFT may not use (46 atoms): 10 s on 4 vCPUs (Intel Xeon).", "The learned potential PET-OMat, screening and relaxations of candidate slabs, 5 runs: from 9 s (at most 112 atoms) to 2.0 min (at most 162 atoms, 2 faces) on 16 vCPUs, summing to 6.9 min.", "r²SCAN relaxation in a fixed cell, 7 runs (cell with vacuum): from 68 s (92 atoms, 16 k-points, 5 steps) to 8.0 min (138 atoms, 12 k-points, 7 steps) on 16 vCPUs, summing to 27 min.", "r²SCAN single point, 10 runs: from 1.8 min (46 atoms, 288 k-points) to 7.7 min (138 atoms, 24 k-points, cell with vacuum) on 16 vCPUs, summing to 38 min.", "Together these used 19 vCPU-hours.", "These runs were for 7 cuts of its faces together."]}}